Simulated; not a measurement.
{"formula": "PuOF", "space_group": "P4/nmm", "property": "surface energy and band edges", "of": {"face": "(1 0 0)", "termination": "PuOF, with PuOF at 2.02 Å beneath it as cut"}, "method": {"name": "r²SCAN on a slab", "program": "dft", "known_error": "Magnets with a gap are untested, and on ten faces of other crystals ionisation energies were on average 0.8 eV too low in r²SCAN and 0.4 eV off in HSE06, and up to 1.7 and 1.1 too low."}, "notes": ["The slab was started in the crystal's magnetic order, and no other was tried at the face.", "Its f electrons can settle in other orbitals than the crystal's, which isn't checked directly. In our tests that moved a metal's surface energy by about 0.1 J/m², and made an oxide's far too high.", "The moments are sizes, for each element's outermost atoms, however deep those lie. Each is within a sphere whose radius is about 0.4 of its atom's shortest bond, so a change in that bond at the face changes the value by that alone.", "The cut breaks 8.9 Pu–F (2.62 Å) and 8.9 Pu–O (2.34 Å) bonds per nm², for the two new faces together.", "The slab's atoms weren't shaken in DFT, so any distortion that orders the orbitals at the face may have been missed. In our tests with a U on six faces whose ions have a choice of orbitals, shaking lowered two surface energies, by 12 and 23%.", "The slab is bare and stoichiometric. A learned potential (PET-OMat) chose its cut and starting positions, from which r²SCAN relaxed it, with its middle held. A reconstruction may have been missed.", "The remaining notes are on the crystal's structure and ground state.", "A partly filled 5f shell has several states in r²SCAN, and a calculation can end in one that is up to 0.1 eV per atom above the lowest, with another gap and another ranking of the magnetic orders.", "r²SCAN puts the filled 5f levels of plutonium too high and the empty ones too low, so the real gap may be much wider than r²SCAN's, as it was by 1.5 to 2 eV in our tests of three dioxides.", "r²SCAN can choose the wrong magnetic order, or give one to a crystal that really has none."], "caution": "Some of these results are doubtful; see the notes after them.", "values": {"surface_energy_J_per_m2": 0.93, "ionisation_energy_eV": 2.4, "electron_affinity_eV": 1.84, "gap_at_face_eV": 0.56, "tensile_surface_stress_averaged_over_directions_N_per_m": 0.7, "outer_atoms_move_out_from_slab_middle_A": {"Pu": -0.18, "O": -0.06, "F": -0.17}, "moment_within_spheres_of_topmost_atoms_μB": {"Pu": 4.24}, "their_moment_within_spheres_in_the_crystal_μB": {"Pu": 4.38}}, "structure": {"origin_choice": 2, "cell": {"a": 3.975, "c": 5.724}, "sites": [["Pu", "2c", 0.25, 0.25, 0.2158], ["O", "2a", 0.75, 0.25, 0], ["F", "2b", 0.75, 0.25, 0.5]], "relaxed_in": "r²SCAN", "starting_structure": "a calculated one from the Materials Project", "slab": {"atoms": 60, "thickness_A": 20.2, "surface_cell": {"a": 6.93, "b": 6.93, "gamma": 111.4}}}, "ground_state": {"method": "r²SCAN", "program": "dft", "energy_above_hull_meV_per_atom": 0, "magnetic_order": "antiferromagnetic"}, "notes_on_the_results": {"notes": ["A calculation of the band edges in HSE06 failed.", "The final run, on a finer mesh than the relaxation's, leaves forces of up to 0.13 eV/Å, so the moves are rough.", "The values leave out spin–orbit coupling, which takes the crystal's gap from 0.56 to 0.51 eV, and can move both band edges.", "The remaining notes are on the crystal's structure and ground state.", "The ground state's moments on plutonium are the spins alone, without the orbital moments that spin–orbit coupling brings. The real moments on plutonium, and their order, may be quite different, or they may vanish.", "A distortion to a lower symmetry strains the crystal by up to 1.7% and shifts atoms by up to 0.05 Å, which is averaged out in the structure that is given."]}, "run_times": {"this_property": ["The learned potential PET-OMat, first guess at the structure, which DFT may not use (12 atoms): 8 s on 4 vCPUs (AMD EPYC).", "The learned potential PET-OMat, screening and relaxations of candidate slabs, 3 runs (at most 96 atoms): from 34 s (1 face) to 3.0 min (12 faces) on 16 vCPUs (AMD EPYC), summing to 4.3 min.", "r²SCAN relaxation in a fixed cell, 6 runs (spin-polarised, cell with vacuum): from 3.6 min (24 atoms, 18 k-points, 4 steps) to 68 min (60 atoms, 16 k-points, 9 steps) on 16 vCPUs (AMD EPYC), summing to 1.9 h.", "r²SCAN single point, 11 runs (spin-polarised): from 51 s (12 atoms, 168 k-points) to 22 min (60 atoms, 25 k-points, cell with vacuum) on 16 vCPUs (AMD EPYC), summing to 58 min.", "r²SCAN single point (24 atoms, 12 k-points, spin-polarised, cell with vacuum): 7.3 min on 4 vCPUs (AMD EPYC).", "r²SCAN single point with band energies, 3 runs (spin-polarised, cell with vacuum): from 8.7 min (36 atoms, 28 k-points, bands at 26 k-points) to 30 min (60 atoms, 25 k-points, bands at 20 k-points) on 16 vCPUs (AMD EPYC), summing to 51 min.", "r²SCAN single point with band energies, 2 runs (6 atoms, bands at 1 k-point, spin-polarised): 36 s (72 k-points) and 74 s (216 k-points) on 4 vCPUs (AMD EPYC).", "HSE06 single point with band energies, 2 runs (6 atoms, 72 k-points, bands at 1 k-point, spin-polarised): 93 s to 1.9 min each on 16 vCPUs (AMD EPYC).", "PBEsol+U single point, 3 runs (6 atoms, 36 k-points, spin-polarised): 8 to 25 s each on 4 vCPUs (AMD EPYC), summing to 42 s.", "PBEsol+U search for the lowest filling of the orbitals (6 atoms, 36 k-points, spin-polarised, light settings): 31 s on 4 vCPUs (AMD EPYC).", "HSE06 single point, with its SCF unconverged, 5 runs (spin-polarised, cell with vacuum): from 2.7 min (24 atoms, 12 k-points) to 15 min (36 atoms, 9 k-points) on 16 vCPUs (AMD EPYC), summing to 33 min.", "HSE06 single point (24 atoms, 12 k-points, spin-polarised, cell with vacuum): 44 min on 16 vCPUs (AMD EPYC).", "Together these used 83 vCPU-hours.", "These runs were for 3 cuts of its faces together."]}}